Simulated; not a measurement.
{"formula": "Rb4NaCe3S8", "space_group": "R-3m", "property": "band gap", "method": {"name": "HSE06, without phonons or spin–orbit coupling", "program": "The DFT code, with its own PAW data", "known_error": "We have no test on such magnets, and in our tests on 44 magnetic insulators of 3d metals HSE06 missed the measured gap by 0.7 eV on average."}, "notes": ["The remaining notes are on the crystal's structure and ground state.", "r²SCAN leaves the 4f electron of trivalent Ce at the Fermi level, which can make an insulator a metal. A partly filled 4f shell has several states in r²SCAN, and a calculation can end in one that is up to 0.1 eV per atom above the lowest.", "r²SCAN+rVV10 can give a metal moments that are too large, or that the real one lacks, and can choose the wrong order."], "caution": "The crystal's structure or ground state is in some doubt; see the notes after the results.", "values": {"band_gap_eV": 1.15, "gap_type": null, "least_direct_gap_eV": null, "sizes_of_the_largest_moments_within_atomic_spheres_μB": {"Ce": 0.99}}, "structure": {"cell": {"a": 8.333, "c": 22.636}, "sites": [["Rb", "3a", 0, 0, 0], ["Rb", "9e", 0.5, 0, 0], ["Na", "3b", 0, 0, 0.5], ["Ce", "9d", 0.5, 0, 0.5], ["S", "6c", 0, 0, 0.2327], ["S", "18h", 0.1579, 0.8421, 0.1023]], "relaxed_in": "r²SCAN+rVV10", "starting_structure": "a calculated one from the Alexandria database"}, "ground_state": {"method": "r²SCAN+rVV10", "program": "dft", "energy_above_hull_meV_per_atom": 14, "band_gap_eV": 0.0, "magnetic_order": "ferromagnetic", "kind_of_order_is_decided_in_this_method": false}, "notes_on_the_results": {"notes": ["By itself the majority spin has a gap of 1.15 eV, and the minority spin one of 1.96.", "The band edges were sought over the whole zone, but the least direct gap wasn't.", "HSE06's state is the lowest that the DFT code found in a search among other orbitals, spin states and valences, in the ground state's cell and magnetic order.", "It lies 17 meV per atom below the state that HSE06 reaches without a search, which has no gap.", "That search began from unequal moments on like atoms, after one from the ground state's moments had ended higher.", "Atoms of Ce whose moments are alike in size in r²SCAN+rVV10, at about 0.40 μB, have from 0.00 to 0.99 μB in it.", "Its electrons have less symmetry than the structure, which wasn't relaxed in that state.", "A distortion would probably widen the gap.", "The search can miss a lower state, and doesn't try orders of the charges or orbitals that need a larger cell.", "The gap is from a k-mesh of 50 points, and changes by under 1% on one of 147.", "The structure was relaxed as a metal's, since r²SCAN+rVV10 leaves it no gap.", "The remaining notes are on the crystal's structure and ground state.", "The magnetic order is undecided, since the lowest states are too close to rank with confidence.", "The ground state's Fermi level lies less than 0.1 eV above a gap of about 1.0 eV, with 1 electron between them for every 16 atoms, and less than 0.1 eV below a gap of about 0.4 eV, with 2 holes between them for every 16 atoms."]}, "run_times": {"this_property": ["HSE06 single point (16 atoms, 50 k-points, spin-polarised): 2.4 min on 16 vCPUs (Intel Xeon).", "HSE06 first search for a lower state of the electrons (16 atoms, 50 k-points, spin-polarised): 32 min on 16 vCPUs (Intel Xeon).", "HSE06 single point from unequal moments, 2 runs (16 atoms, 50 k-points, spin-polarised): 2.1 to 3.3 min each on 16 vCPUs (Intel Xeon).", "HSE06 search for a lower state of the electrons (16 atoms, 50 k-points, spin-polarised): 14 min on 16 vCPUs (Intel Xeon).", "HSE06 single point with a search for the band edges (16 atoms, 50 k-points, spin-polarised): 96 s on 16 vCPUs (Intel Xeon).", "HSE06 single point with a search for the band edges, on a denser k-mesh (16 atoms, 147 k-points, spin-polarised): 5.0 min on 16 vCPUs (Intel Xeon).", "Together these used 16 vCPU-hours."]}}